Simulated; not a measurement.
{"formula": "PdCu2Al4", "space_group": "I4/mmm", "property": "optical response and colour of a metal", "method": {"name": "r²SCAN", "program": "dft", "known_error": "In our tests on 21 metals, its reflectance near 633 nm missed the measured one by 4 percentage points in the median, but by 19 to 28 in copper, TiN and AuAl₂, and in an earlier test by 38 in VN."}, "notes": ["The spectrum is that of independent particles, without local fields or spin–orbit coupling. The free electrons' damping isn't calculated, but taken as 0.1 eV. The transitions between bands are smeared by 0.1 eV, and their lifetimes, which would smooth peaks and dips, are left out.", "A reflectance is a flat surface's at normal incidence, and the colour is that of its mirror reflection in daylight. They and ε are means over polarisations. The film is free-standing and has that mean ε, and the sunlight is AM1.5G. The sphere is far smaller than the wavelength, and a value for a range is a mean over photon energy.", "r²SCAN puts the filled d bands of Cu too high, so any transitions from them begin too low, in a true metal by some tenths of an eV.", "The lowest plasmon is taken as the first energy at which ε₁ rises through zero with an ε₂ under 2, or under 5 if that zero is sharp. The strongest peak of energy loss can lie far higher. Over 8 eV ε₁ often grazes zero, so the plasmon can be many eV wide, and another zero could have counted. Its energy hasn't been tested against measurement."], "structure": {"cell": {"a": 5.919, "c": 5.881}, "sites": [["Pd", "2a", 0, 0, 0], ["Cu", "4c", 0, 0.5, 0], ["Al", "8f", 0.25, 0.25, 0.25]], "relaxed_in": "r²SCAN", "starting_structure": "a calculated one from the Alexandria database"}, "values": {"unscreened_plasma_energy_of_free_electrons_eV": 6.75, "least_unscreened_plasma_energy_over_polarisations_eV": 6.63, "polarisation_of_plasmon_and_onset": "none, as they are those of the mean ε", "lowest_plasmon_eV": 16.28, "interband_onset_eV": null, "reflectance_percent": {"450 nm": 63, "550 nm": 63, "633 nm": 59, "650 nm": 58}, "permittivity_at_633_nm": {"ε1": 0.05, "ε2": 28}, "interband_ε2": {"0.5 eV": 37, "0.75 eV": 16, "1 eV": 17, "1.25 eV": 16, "1.5 eV": 14, "2 eV": 28, "3 eV": 16, "5 eV": 5.3}, "colour_CIELAB": {"L*": 83, "a*": -2, "b*": -1, "C*": 3}, "sunlight_absorbed_by_an_opaque_piece_percent": 34, "daylight_through_a_10_nm_film_percent": 15, "width_of_hyperbolic_range_eV": 0.0, "absorption_of_a_small_sphere_in_water_um2_per_um3": {"400 to 700 nm": 12, "700 to 1350 nm": 6.1}, "mean_interband_ε2_from_800_to_2500_nm": 18}, "ground_state": {"method": "r²SCAN", "program": "dft", "energy_above_hull_meV_per_atom": 84, "magnetic_order": "none"}, "notes_on_the_results": {"notes": ["The free electrons' plasma energy is 6.75 eV (6.6 across c and 7.0 along c). The mean ε₁ first rises through zero at 1.52 eV, but with an ε₂ of 16 that is too damped to count as a plasmon. The lowest zero that is sharp, or has little loss, is the plasmon at 16.28 eV.", "Up to 8 eV, the mean ε₂ of the transitions between bands has a local peak of 28 at 2.0 eV. It is already over 1 at 0.3 eV, the lowest energy that is looked at, so no onset is given. A clear window, in which it stays under 1 just above the plasmon, is looked for only where the plasmon lies under 5 eV.", "At 633 nm, by axis, ε is −0.12 + 30i across c and 0.40 + 25i along c. Depending on the polarisation, it reflects 60% across c and 57% along c, a contrast of 4 points by the unrounded values.", "Between 0.5 and 5 eV, a small sphere of it in water absorbs with its most prominent peak at 1.45 eV, where its cross-section for each volume is 10 μm² per μm³ and ε is −1.7 + 15i for the polarisation that absorbs most. By 5 eV that cross-section has risen further, to 98. The sphere's plasmon needs ε₁ near −3.5 and a small ε₂.", "From 1.48 eV to 1.63 eV, ε₁ is negative for one polarisation and positive for another. But to count as hyperbolic it has to be larger in size than ε₂ in both, and no such range is 0.05 eV wide. Within that stretch it comes nearest at 1.54 eV, where ε is 3.8 + 17i across c and −4.0 + 16i along c."]}, "run_times": {"this_property": ["r²SCAN single point with independent-particle optics (7 atoms, 576 k-points, 288-point k-mesh for the optics, 73 bands, k·p interpolation between the k-points): 32 s on 4 vCPUs (AMD EPYC)."]}}